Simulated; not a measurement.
{"material": "amorphous Si₆₉Al₁₃Zr₁₂B₆ oxynitride with 39% N", "family": "silicate glasses and oxynitrides", "design": {"base": "Si", "second": "Zr", "second_percent": 12, "third": "Al", "third_percent": 13, "fourth": "B", "fourth_percent": 6, "nitrogen": 39}, "nominal_atomic_percent": {"Al": 5.01, "B": 2.31, "N": 23.97, "O": 37.49, "Si": 26.6, "Zr": 4.63}, "method": "One cell of this glass, which learned potentials quenched from the melt and DFT then relaxed. One cell's values scatter about the glass's. Springs kept the hot anions from pairing. So fast a quench leaves more disorder than a real glass has, and the composition may really crystallise or unmix. VASP then calculated the cells in r²SCAN+rVV10 at one k-point, without spin. A cell counts as relaxed if no force is over 0.15 eV/Å. A learned potential proposes how the ions follow a strain or a field, and directions in which it slides are pinned. That can leave one cell's modulus a fifth too high. The moduli are Voigt's averages, an upper bound. Neighbours are counted within 1.32 times the cation's usual distance to its three nearest anions, and their means are over the cations. The mean bond length averages each kind of bond's median. The formation energy is from the elements' crystals and molecules, whose runs had their own cutoff and k-meshes, with no correction. The electrons' responses are plain r²SCAN's. The spectrum is of independent electrons on a finer mesh, with the empty bands raised by HSE06's shift. Tauc's line is fitted where α is 30,000 to 200,000 per cm, and no gap is given where it ends well below the cells' lowest transitions. The index is at 633 nm, from ε∞ in a finite field, with that spectrum's dispersion.", "check_against_measurements": {"summary": "Against measurements on dense films and bulk glasses of oxides and oxynitrides, this method's mean error, and its root-mean-square error in a change, were: density 1% low and 5% (45 cases); Young's modulus 18% low and 21% (29 cases); index 1% high and 3% (34 cases); dielectric constant κ 3% low and 37% (76 cases); Tauc gap 13% low and 23% (31 cases, and 1 with no value). Over amorphous materials of all sorts, they were 1% high and 2% for 50 bond lengths, and 1% high and 13% for 53 coordination numbers. No formation energy or thermal conductivity was compared.", "properties": {"density": {"bar": "met", "least_change_taken_as_resolved": "12%"}, "Young's modulus": {"bar": "missed, with an error in a change of 21% (23% among films), against a bar of 11% and 64% for predicting no change", "least_change_taken_as_resolved": "26%"}, "refractive index": {"bar": "missed, with an error in a change of 4.1% among films, against a bar of 3.5% and 19% for predicting no change", "least_change_taken_as_resolved": "7%"}, "dielectric constant κ": {"bar": "missed, with an error in a change of 37% (45% among films), against a bar of 15% and 90% for predicting no change", "least_change_taken_as_resolved": "45%"}, "Tauc gap": {"bar": "missed, with an error in a change of 23%, against a bar of 9% and 39% for predicting no change", "least_change_taken_as_resolved": "26%"}, "mean bond length": {"bar": "missed, with an error in a change of 2.7% among films, against a bar of 2% and 22% for predicting no change", "least_change_taken_as_resolved": "4%"}, "mean coordination number": {"bar": "missed, with an error in a change of 13% (15% among films), against a bar of 10% and 69% for predicting no change", "least_change_taken_as_resolved": "17%"}}}, "atoms_in_the_cell": {"Al": 5, "B": 3, "N": 24, "O": 38, "Si": 27, "Zr": 4}, "density_g_per_cm3": 3.093, "youngs_modulus_gpa": 144.447, "mean_coordination": 4.179, "mean_bond_length_angstrom": 1.758, "formation_energy_ev_per_atom": -2.204, "static_dielectric_constant": 8.053, "refractive_index": 1.836, "tauc_gap_ev": 3.698, "bulk_modulus_gpa": 115.698, "shear_modulus_gpa": 55.904, "electronic_dielectric_constant": 3.281, "hse06_gap_between_levels_at_gamma_ev": 3.856, "failures": [], "structure_from_the_learned_potential": {"cubic_cell_side_angstrom": 10.675, "positions_angstrom": {"Al": [[2.5, 8.703, 4.818], [4.832, 4.142, 6.462], [9.406, 6.496, 10.281], [6.492, 5.121, 9.464], [2.689, 8.89, 1.542]], "B": [[5.839, 0.766, 3.456], [0.311, 9.202, 6.333], [3.898, 5.746, 8.399]], "N": [[10.189, 3.114, 10.494], [10.191, 4.223, 7.742], [6.157, 8.913, 9.85], [10.009, 4.394, 1.908], [0.69, 1.686, 3.061], [1.471, 2.803, 8.76], [2.447, 0.252, 1.218], [7.589, 4.15, 0.416], [6.195, 0.154, 4.711], [5.783, 6.134, 0.327], [3.169, 5.705, 9.709], [1.733, 9.074, 6.466], [6.692, 7.264, 4.639], [7.902, 6.164, 2.326], [5.215, 5.358, 7.938], [2.047, 9.43, 3.247], [8.051, 1.224, 6.495], [3.244, 3.313, 6.759], [6.324, 7.733, 7.201], [0.424, 5.714, 10.287], [10.321, 10.367, 1.935], [3.994, 1.418, 8.922], [8.192, 5.909, 9.044], [1.967, 3.694, 1.206]], "O": [[2.895, 6.965, 4.556], [1.732, 7.674, 0.775], [9.924, 6.098, 4.074], [8.238, 3.956, 3.809], [9.416, 7.989, 0.465], [8.085, 9.295, 5.815], [8.815, 6.517, 6.447], [6.426, 1.929, 3.055], [1.505, 7.697, 8.807], [6.231, 8.176, 1.996], [10.405, 8.283, 5.454], [10.225, 10.17, 6.958], [5.333, 3.653, 9.919], [6.498, 1.077, 10.034], [4.334, 2.063, 0.722], [7.991, 10.13, 0.762], [5.715, 10.223, 7.346], [6.277, 3.285, 5.227], [4.443, 5.153, 4.989], [8.207, 10.191, 8.727], [3.262, 2.224, 3.029], [8.53, 8.664, 2.933], [5.646, 2.482, 7.321], [3.114, 6.125, 7.29], [8.741, 1.999, 1.837], [4.113, 8.467, 0.715], [8.857, 0.628, 4.038], [3.942, 8.514, 8.104], [1.92, 10.226, 8.925], [0.781, 5.867, 6.178], [9.739, 1.542, 8.528], [4.871, 0.215, 2.66], [5.919, 4.367, 2.559], [3.879, 0.79, 6.13], [4.252, 8.979, 5.376], [7.674, 4.003, 7.207], [2.014, 4.304, 3.903], [3.653, 5.646, 2.377]], "Si": [[8.939, 3.333, 0.928], [7.103, 2.632, 6.573], [3.991, 1.924, 7.305], [9.732, 1.112, 2.741], [5.57, 7.888, 0.537], [8.789, 5.142, 7.688], [7.5, 7.78, 6.016], [5.014, 10.341, 5.869], [0.484, 4.329, 0.614], [6.816, 5.244, 1.409], [10.465, 2.951, 8.841], [3.742, 1.123, 1.937], [7.294, 7.591, 3.073], [7.229, 10.265, 10.036], [7.85, 0.101, 5.176], [9.07, 0.395, 7.672], [1.24, 0.045, 2.498], [5.193, 2.025, 9.957], [9.133, 9.2, 1.494], [2.299, 8.912, 8.061], [1.824, 3.028, 2.839], [10.289, 6.67, 5.524], [3.176, 5.484, 3.906], [1.76, 6.768, 10.126], [9.095, 5.18, 3.059], [5.575, 8.841, 8.239], [6.716, 3.415, 3.62]], "Zr": [[3.883, 4.587, 0.692], [4.728, 6.982, 6.049], [1.672, 4.516, 7.469], [2.173, 1.244, 9.844]]}}, "structure_relaxed_by_dft": {"cubic_cell_side_angstrom": 10.626, "positions_angstrom": {"Al": [[2.485, 8.641, 4.816], [4.82, 4.123, 6.43], [9.379, 6.479, 10.215], [6.475, 5.104, 9.395], [2.661, 8.839, 1.555]], "B": [[5.815, 0.731, 3.422], [0.328, 9.189, 6.308], [3.897, 5.735, 8.341]], "N": [[10.153, 3.092, 10.44], [10.156, 4.201, 7.689], [6.133, 8.879, 9.826], [9.967, 4.364, 1.897], [0.681, 1.684, 3.065], [1.476, 2.776, 8.699], [2.412, 0.233, 1.229], [7.551, 4.133, 0.387], [6.159, 0.133, 4.683], [5.747, 6.111, 0.309], [3.152, 5.679, 9.645], [1.74, 9.053, 6.46], [6.658, 7.211, 4.643], [7.857, 6.131, 2.315], [5.207, 5.338, 7.881], [2.041, 9.384, 3.258], [8.005, 1.21, 6.472], [3.219, 3.322, 6.714], [6.298, 7.702, 7.191], [0.432, 5.671, 10.223], [10.269, 10.317, 1.95], [3.968, 1.402, 8.863], [8.166, 5.906, 8.987], [1.973, 3.643, 1.188]], "O": [[2.889, 6.925, 4.526], [1.707, 7.612, 0.805], [9.888, 6.092, 4.037], [8.198, 3.937, 3.787], [9.381, 7.951, 0.478], [8.064, 9.248, 5.802], [8.786, 6.505, 6.405], [6.389, 1.901, 3.019], [1.479, 7.671, 8.777], [6.165, 8.126, 2.017], [10.387, 8.276, 5.405], [10.188, 10.144, 6.935], [5.312, 3.634, 9.864], [6.491, 1.08, 9.975], [4.303, 2.021, 0.698], [7.949, 10.091, 0.795], [5.689, 10.192, 7.317], [6.238, 3.257, 5.186], [4.444, 5.111, 4.936], [8.188, 10.108, 8.704], [3.256, 2.189, 3.023], [8.475, 8.619, 2.951], [5.606, 2.49, 7.288], [3.113, 6.122, 7.229], [8.685, 1.989, 1.819], [4.071, 8.442, 0.695], [8.806, 0.641, 4.028], [3.917, 8.503, 8.118], [1.879, 10.196, 8.933], [0.787, 5.868, 6.148], [9.648, 1.549, 8.506], [4.859, 0.17, 2.613], [5.876, 4.332, 2.524], [3.84, 0.79, 6.073], [4.227, 8.923, 5.362], [7.634, 4.002, 7.152], [2.001, 4.28, 3.889], [3.629, 5.618, 2.343]], "Si": [[8.895, 3.314, 0.904], [7.068, 2.62, 6.54], [3.937, 1.919, 7.252], [9.676, 1.117, 2.733], [5.531, 7.859, 0.542], [8.76, 5.12, 7.649], [7.471, 7.739, 6.012], [4.981, 10.292, 5.842], [0.491, 4.297, 0.61], [6.78, 5.22, 1.387], [10.426, 2.929, 8.787], [3.72, 1.086, 1.925], [7.244, 7.541, 3.079], [7.209, 10.213, 10.009], [7.806, 0.094, 5.157], [9.02, 0.388, 7.645], [1.226, 0.041, 2.523], [5.172, 2.006, 9.885], [9.092, 9.15, 1.516], [2.284, 8.895, 8.056], [1.82, 3.006, 2.829], [10.252, 6.669, 5.481], [3.169, 5.451, 3.879], [1.752, 6.736, 10.086], [9.059, 5.159, 3.04], [5.55, 8.812, 8.215], [6.682, 3.383, 3.585]], "Zr": [[3.883, 4.565, 0.659], [4.739, 6.941, 6.007], [1.675, 4.529, 7.442], [2.179, 1.263, 9.837]]}}, "run_times": ["melt and quench on the learned potential PET-MAD-S 1.6 (with VASP's single points, to correct its pressure), 6 runs (96 to 104 atoms): 5,378 to 7,212 s each on 4 vCPUs (AMD EPYC).", "r²SCAN+rVV10 relaxation in VASP, 6 runs (96 to 104 atoms): 234 to 407 s each on 16 vCPUs (AMD EPYC, Intel Xeon).", "r²SCAN response to a field in VASP, 4 runs (96 to 104 atoms): 1,130 to 2,031 s each on 16 vCPUs (AMD EPYC, Intel Xeon).", "r²SCAN+rVV10 force constants in VASP, 4 runs (96 to 104 atoms): 490 to 779 s each on 16 vCPUs (AMD EPYC, Intel Xeon).", "r²SCAN+rVV10 elastic constants in VASP, 6 runs (96 to 104 atoms): 561 to 975 s each on 16 vCPUs (AMD EPYC, Intel Xeon).", "HSE06 levels in VASP, 4 runs (96 to 104 atoms): 82 to 185 s each on 16 vCPUs (AMD EPYC, Intel Xeon).", "r²SCAN optical spectrum in VASP, 4 runs (96 to 104 atoms): 423 to 619 s each on 16 vCPUs (AMD EPYC, Intel Xeon)."]}